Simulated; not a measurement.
{"material": "amorphous SiO₂/largely crystalline HfO₂ with an oxide layer of 50% Gd and 50% Sm", "family": "dipole layers between amorphous silica and largely crystalline hafnia", "design": {"dopant": "Sm", "codopant": "Gd", "share": 50}, "added_cations_1e14_per_cm2": {"Gd": 3.63, "Sm": 3.63}, "method": "Learned potentials made this structure. NEP89 quenched the two films, and PET-MAD relaxed them, and then, with every mass set to 25 u, melted the middle of the stack at 5000 K, held it at 3200 K for 4.5 ps, cooled it to 1400 K in 9 ps and then to 100 K, and relaxed it. r²SCAN in VASP at 420 eV (PAW, Γ point, dipole correction) then relaxed it for up to 12 steps, towards 0.12 eV/Å. Atoms tagged 0 stayed where the potentials put them, and those tagged 2 moved as one body. A threshold shift is the vacuum step of a blank, which is the same stack with a layer of HfO₂, less this stack's. The learned potential is poor for open 4f shells, so it melted Y in place of Gd, and only the DFT relaxation tells the two apart. There Gd is trivalent, with its 4f electrons held in the core, so their levels are left out of the gap. The learned potential is poor for open 4f shells, so it melted Y in place of Sm, and only the DFT relaxation tells the two apart. There Sm is trivalent, with its 4f electrons held in the core, so their levels are left out of the gap. Our DFT code has no PAW file of Eu, Gd or Yb with 4f in the core, so VASP calculated these cells. The undoped ones are our DFT code's.", "check_against_measurements": "This method missed its check: for six elements, differences between mean shifts were 0.32 V off, where 0.25 was allowed and predicting no change gives 0.44. That supports a large change's direction, and not its size. The other quantities are unchecked. Measured with Gd alone, in other stacks: about −0.35 V from a cap of unknown dose, though +0.11 V without the gate's silicon overlayer (Caraveo-Frescas et al., Applied Physics Letters, 2012). No measured shift was compared for Sm.", "limits": "There is no silicon channel, gate metal or fixed charge, and the layer was put at the interface by hand. The potentials have no explicit long-range electrostatics. PET-MAD's energies favour large dipoles more than r²SCAN's do, so it probably exaggerates differences between layers. The slab's free faces can set its gap. The melt's height is fixed by an assumed volume for each oxide, which the added thickness mostly repeats.", "note": "This is one small glass. Its step scatters from glass to glass by 0.6 to 1.2 V, depending on the layer, so only the mean of many is a prediction. A state's shares are of its weight inside VASP's PAW spheres, and another division would give other shares.", "caution": "Some of these results are doubtful; see the notes after them.", "zero_of_the_shifts": "The blank only adds HfO₂ to HfO₂, which should shift nothing, yet its vacuum step lies 0.26 ± 0.05 V from that of the stack with no layer, for an unknown cause. So the zero of these shifts is unsure by about that much, and those from the blank were mostly more negative than the measured ones.", "threshold_shift_of_all_cells_V": {"mean": -0.564, "standard_error": 0.083, "cells": 127, "mean_from_the_stack_with_no_layer": -0.296}, "r2SCAN": {"vacuum_step_hafnia_less_silica_eV": -1.975, "slab_gap_eV": 3.496, "highest_filled_state_shares": {"Si": 0.01, "O": 0.97, "Hf": 0.0, "Sm": 0.01, "Gd": 0.01}, "lowest_empty_state_shares": {"Si": 0.0, "O": 0.14, "Hf": 0.85, "Sm": 0.0, "Gd": 0.0}, "threshold_shift_V": 0.466, "largest_force_left_eV_per_angstrom": 0.071, "dopants": {"Gd": {"effective_coordination_number": 5.07, "oxygen_bond_angstrom": 2.271, "share_of_its_oxygens_on_Si": 0.39, "share_of_its_oxygens_on_Hf": 0.44}, "Sm": {"effective_coordination_number": 5.39, "oxygen_bond_angstrom": 2.335, "share_of_its_oxygens_on_Si": 0.37, "share_of_its_oxygens_on_Hf": 0.47}}, "Si_O_Si_bridges": 42, "oxygens_on_one_Si": 12, "O_O_bonds": 0}, "structure_from_the_learned_potentials": {"cell_angstrom": [10.5, 10.5, 29.0], "elements": "Si O O O O O O Si O Si O O Si O Si Si O O O O O O O Si O Si Si Si O Si O O Si O Si O O O Si Si O O O O O O Si Si O O O O O O Si Si O O O O O Si Si O O O O Si O Si O Si O Hf Hf O Hf Hf Hf O O Hf Hf O O Hf Hf O Hf O O O O O O O Hf O Hf Hf O O O Hf O O O O O O Hf O O Hf O O O Hf O O O Hf O O O Hf O Hf O O O O O O O Hf Hf O Hf Hf O O O O O O O O O Sm Gd O O Sm O Gd Sm Gd O Gd O Sm O O", "tags": "00010101010100010110011010101001110000010110100111100011001011001011111012222121222122121121212221111221221122111111122222211221112121211221211111111111111111111111", "positions_angstrom": [[4.192, 7.309, 6.293], [10.113, 2.678, 6.969], [5.676, 0.878, 5.171], [5.462, 2.556, 12.474], [7.445, 2.252, 6.676], [3.542, 7.361, 12.419], [2.158, 2.069, 6.447], [6.278, 6.206, 14.151], [2.629, 6.923, 6.065], [1.297, 2.343, 12.529], [1.363, 6.406, 8.393], [2.248, 5.84, 10.698], [7.486, 5.762, 8.627], [6.693, 7.176, 8.514], [5.198, 10.013, 5.99], [8.209, 0.353, 9.781], [8.448, 8.192, 6.426], [7.576, 5.259, 10.178], [8.924, 6.186, 12.271], [10.499, 6.681, 6.026], [5.989, 3.708, 5.303], [3.948, 4.704, 12.253], [2.218, 8.442, 10.054], [3.377, 1.341, 7.243], [2.375, 9.675, 13.929], [1.363, 6.176, 6.766], [8.724, 9.721, 12.402], [5.959, 2.256, 6.053], [5.339, 7.473, 14.515], [1.162, 3.162, 7.129], [6.44, 9.789, 7.011], [7.873, 3.847, 12.609], [1.504, 7.025, 9.867], [9.106, 0.155, 11.124], [8.837, 1.728, 7.273], [5.156, 6.067, 5.933], [8.263, 9.516, 8.829], [6.666, 4.734, 7.673], [5.213, 7.354, 9.131], [1.056, 5.111, 13.945], [4.788, 8.552, 5.387], [3.692, 2.844, 10.447], [4.727, 6.22, 10.16], [4.737, 2.256, 7.153], [6.673, 0.433, 10.321], [1.644, 3.34, 8.684], [6.424, 5.077, 6.079], [6.062, 9.658, 11.114], [7.31, 8.965, 11.973], [2.91, 2.283, 12.933], [0.899, 3.887, 12.894], [8.926, 6.031, 7.944], [8.643, 1.626, 8.881], [3.774, 10.405, 6.659], [4.071, 3.094, 12.028], [7.69, 5.223, 11.839], [4.245, 7.67, 7.89], [7.83, 5.786, 5.578], [5.272, 8.713, 10.076], [1.404, 4.589, 6.442], [7.7, 6.416, 14.966], [10.189, 7.101, 12.134], [8.938, 6.659, 6.433], [8.978, 0.225, 6.661], [9.954, 8.662, 12.649], [2.813, 1.052, 8.74], [0.038, 7.147, 10.571], [2.356, 2.316, 9.716], [1.31, 1.96, 10.908], [3.672, 6.061, 11.433], [6.45, 6.073, 12.532], [8.029, 9.513, 7.219], [6.194, 6.994, 18.044], [9.562, 1.363, 23.402], [4.314, 9.196, 22.302], [0.815, 7.757, 23.826], [6.063, 1.361, 23.403], [8.893, 5.385, 16.166], [9.562, 6.612, 23.401], [4.37, 9.344, 20.052], [2.564, 8.079, 22.009], [7.812, 9.199, 22.305], [2.564, 6.609, 23.399], [0.775, 9.365, 20.159], [0.81, 5.316, 23.768], [0.813, 3.945, 22.3], [9.616, 5.496, 19.614], [7.808, 5.319, 23.775], [0.704, 8.225, 17.919], [3.489, 6.823, 16.862], [7.814, 2.511, 23.829], [5.867, 4.316, 18.16], [6.063, 2.831, 22.013], [4.123, 6.656, 19.525], [7.814, 7.76, 23.829], [4.312, 7.757, 23.827], [7.812, 3.949, 22.303], [2.66, 4.092, 18.124], [7.784, 8.176, 18.551], [5.916, 0.164, 19.742], [2.497, 9.076, 18.28], [2.563, 2.829, 22.008], [4.311, 2.508, 23.827], [4.415, 8.235, 17.919], [7.808, 0.07, 23.777], [9.551, 0.11, 21.818], [7.838, 3.66, 16.222], [4.3, 4.176, 20.192], [0.816, 2.507, 23.826], [2.559, 0.105, 21.817], [2.598, 0.124, 19.664], [9.107, 1.673, 18.481], [5.629, 0.979, 14.87], [4.372, 2.76, 18.568], [6.281, 1.776, 18.586], [9.54, 9.376, 18.151], [6.205, 9.473, 18.124], [0.814, 9.195, 22.301], [9.562, 8.084, 22.014], [6.058, 0.108, 21.817], [0.81, 0.066, 23.77], [4.313, 3.946, 22.3], [2.56, 5.355, 21.816], [7.823, 9.666, 20.141], [9.604, 4.297, 17.975], [6.063, 6.609, 23.402], [6.057, 5.358, 21.815], [5.941, 5.667, 19.636], [0.927, 1.346, 19.639], [4.27, 1.375, 20.101], [4.314, 0.066, 23.773], [0.75, 4.29, 20.205], [6.064, 8.082, 22.014], [10.447, 4.94, 15.127], [9.551, 5.359, 21.816], [7.743, 3.126, 18.187], [9.744, 0.204, 19.721], [9.563, 2.833, 22.014], [2.563, 1.36, 23.4], [2.527, 5.376, 19.683], [4.313, 5.315, 23.772], [5.651, 4.81, 14.717], [7.861, 4.174, 20.005], [9.189, 6.844, 17.669], [0.818, 6.558, 13.179], [2.979, 1.279, 18.006], [0.919, 6.585, 19.118], [8.411, 10.294, 13.886], [4.256, 9.302, 16.133], [2.972, 7.733, 14.848], [3.519, 0.865, 15.751], [5.036, 10.011, 12.306], [4.358, 2.762, 16.498], [2.981, 9.374, 11.805], [1.135, 1.216, 16.095], [0.353, 10.245, 14.725], [0.864, 2.526, 17.816], [6.669, 2.864, 14.153], [7.882, 6.773, 19.971], [4.008, 4.828, 16.143], [0.412, 1.246, 13.23], [6.146, 9.589, 14.299], [0.921, 8.307, 15.988], [2.472, 5.348, 14.686]]}, "structure_after_r2SCAN": {"cell_angstrom": [10.5, 10.5, 29.0], "elements": "Si O O O O O O Si O Si O O Si O Si Si O O O O O O O Si O Si Si Si O Si O O Si O Si O O O Si Si O O O O O O Si Si O O O O O O Si Si O O O O O Si Si O O O O Si O Si O Si O Hf Hf O Hf Hf Hf O O Hf Hf O O Hf Hf O Hf O O O O O O O Hf O Hf Hf O O O Hf O O O O O O Hf O O Hf O O O Hf O O O Hf O O O Hf O Hf O O O O O O O Hf Hf O Hf Hf O O O O O O O O O Sm Gd O O Sm O Gd Sm Gd O Gd O Sm O O", "tags": "00010101010100010110011010101001110000010110100111100011001011001011111012222121222122121121212221111221221122111111122222211221112121211221211111111111111111111111", "positions_angstrom": [[4.192, 7.309, 6.293], [10.113, 2.678, 6.969], [5.676, 0.878, 5.171], [5.415, 2.422, 12.398], [7.445, 2.252, 6.676], [3.583, 7.391, 12.313], [2.158, 2.069, 6.447], [6.335, 5.89, 14.055], [2.629, 6.923, 6.065], [1.27, 2.261, 12.438], [1.363, 6.406, 8.393], [2.264, 5.828, 10.68], [7.486, 5.762, 8.627], [6.693, 7.176, 8.514], [5.198, 10.013, 5.99], [8.226, 0.346, 9.777], [8.448, 8.192, 6.426], [7.633, 5.209, 10.131], [9.015, 6.019, 12.261], [10.499, 6.681, 6.026], [5.989, 3.708, 5.303], [3.993, 4.694, 12.229], [2.224, 8.426, 9.976], [3.377, 1.341, 7.243], [2.326, 9.658, 13.789], [1.363, 6.176, 6.766], [8.736, 9.636, 12.323], [5.959, 2.256, 6.053], [5.2, 6.911, 14.585], [1.162, 3.162, 7.129], [6.44, 9.789, 7.011], [7.955, 3.661, 12.415], [1.509, 7.011, 9.852], [9.163, 0.1, 11.088], [8.837, 1.728, 7.273], [5.156, 6.067, 5.933], [8.263, 9.516, 8.829], [6.666, 4.734, 7.673], [5.213, 7.354, 9.131], [1.087, 4.971, 13.76], [4.788, 8.552, 5.387], [3.653, 2.88, 10.434], [4.759, 6.191, 10.133], [4.737, 2.256, 7.153], [6.707, 0.402, 10.379], [1.644, 3.34, 8.684], [6.424, 5.077, 6.079], [6.116, 9.577, 11.115], [7.396, 8.809, 11.833], [2.881, 2.24, 12.894], [0.89, 3.838, 12.625], [8.926, 6.031, 7.944], [8.643, 1.626, 8.881], [3.774, 10.405, 6.659], [4.06, 3.079, 12.009], [7.776, 5.088, 11.756], [4.245, 7.67, 7.89], [7.83, 5.786, 5.578], [5.255, 8.726, 10.05], [1.404, 4.589, 6.442], [7.719, 6.314, 14.863], [10.209, 7.022, 12.102], [8.938, 6.659, 6.433], [8.978, 0.225, 6.661], [9.931, 8.558, 12.65], [2.813, 1.052, 8.74], [0.042, 7.143, 10.546], [2.353, 2.306, 9.691], [1.352, 1.784, 10.853], [3.7, 6.051, 11.392], [6.534, 5.941, 12.446], [8.029, 9.513, 7.219], [6.216, 6.75, 17.737], [9.634, 1.07, 23.01], [4.386, 8.903, 21.909], [0.887, 7.464, 23.433], [6.135, 1.068, 23.01], [8.918, 5.14, 15.928], [9.634, 6.319, 23.009], [4.464, 9.079, 19.655], [2.636, 7.786, 21.616], [7.884, 8.906, 21.912], [2.635, 6.316, 23.006], [0.814, 9.066, 19.782], [0.881, 5.023, 23.376], [0.885, 3.652, 21.907], [9.685, 5.27, 19.302], [7.88, 5.026, 23.382], [0.785, 7.991, 17.691], [3.295, 6.604, 16.818], [7.886, 2.218, 23.436], [5.966, 4.088, 17.811], [6.135, 2.538, 21.621], [4.239, 6.416, 19.306], [7.886, 7.467, 23.437], [4.384, 7.464, 23.435], [7.883, 3.656, 21.91], [2.792, 3.909, 17.811], [7.841, 7.905, 18.213], [6.0, -0.097, 19.349], [2.549, 8.904, 17.966], [2.635, 2.536, 21.615], [4.383, 2.215, 23.435], [4.431, 7.987, 17.671], [7.88, -0.224, 23.385], [9.623, -0.184, 21.425], [7.977, 3.36, 15.934], [4.39, 3.911, 19.833], [0.887, 2.214, 23.434], [2.63, -0.188, 21.424], [2.67, -0.078, 19.308], [9.122, 1.437, 18.24], [5.695, 0.686, 14.776], [4.451, 2.523, 18.213], [6.335, 1.53, 18.231], [9.585, 9.127, 17.805], [6.308, 9.229, 17.718], [0.885, 8.902, 21.908], [9.633, 7.79, 21.621], [6.13, -0.185, 21.425], [0.881, -0.227, 23.378], [4.385, 3.653, 21.908], [2.631, 5.062, 21.423], [7.877, 9.374, 19.778], [9.595, 4.089, 17.693], [6.135, 6.316, 23.009], [6.129, 5.065, 21.423], [6.026, 5.404, 19.313], [0.978, 1.049, 19.343], [4.364, 1.098, 19.744], [4.385, -0.227, 23.38], [0.831, 4.014, 19.815], [6.136, 7.789, 21.621], [10.475, 4.746, 14.919], [9.622, 5.066, 21.424], [7.787, 2.875, 17.883], [9.795, -0.066, 19.359], [9.634, 2.54, 21.621], [2.635, 1.066, 23.008], [2.623, 5.191, 19.311], [4.384, 5.022, 23.379], [5.904, 4.41, 14.525], [7.902, 3.912, 19.693], [9.265, 6.588, 17.406], [0.884, 6.487, 13.113], [3.043, 1.09, 17.699], [0.959, 6.346, 18.874], [8.39, 10.266, 13.774], [4.276, 9.043, 15.887], [2.856, 7.55, 14.618], [3.509, 0.695, 15.425], [5.137, 9.86, 12.357], [4.383, 2.599, 16.183], [2.998, 9.558, 11.637], [1.146, 1.059, 15.907], [0.263, 10.124, 14.624], [0.912, 2.433, 17.585], [6.873, 2.453, 13.939], [7.929, 6.517, 19.645], [4.182, 4.725, 15.884], [0.349, 1.224, 13.164], [6.185, 9.209, 14.399], [0.876, 8.142, 15.766], [2.497, 5.108, 14.51]]}, "notes_on_the_results": {"known_limit": "Where our DFT code holds a lanthanide's 4f shell in the core, it uses pslibrary's PAW files with an added f projector. That projector was set by agreement with VASP, so a repeat in VASP isn't wholly independent. "}, "run_times": ["melt and quench of 2 cells with the learned potential PET-MAD, 64 runs (164 atoms): 3,923 to 6,856 s each on 4 vCPUs (AMD EPYC).", "r²SCAN relaxation in VASP, 127 runs (164 atoms): 1,276 to 7,498 s each on 16 vCPUs (AMD EPYC, Intel Xeon).", "HSE06 single point in VASP, 4 runs (164 atoms): 1,474 to 2,266 s each on 16 vCPUs (AMD EPYC)."]}